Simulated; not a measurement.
{"formula": "ZrSe2", "space_group": "P6_3mc", "property": "effective masses", "method": {"name": "r²SCAN+rVV10 without spin–orbit coupling or phonons, as the bare bands' conductivity masses, averaged over each edge's carriers at 300 K", "program": "The DFT code and BoltzTraP2 26.3.1", "known_error": "In our tests against HSE06 with spin–orbit coupling, r²SCAN's mean masses were 8% off for the electrons of 12 semiconductors and 13% off for the holes of nine, which were mostly too light."}, "notes": ["A carrier's mass is the harmonic mean over directions.", "The distance to the next band is the least at one k-point, among the states within 0.1 eV of the edge.", "Spin–orbit coupling splits a degenerate valence top, and can make the holes' density-of-states mass lighter."], "caution": "The crystal's structure or ground state is in some doubt; see the notes after the results.", "structure": {"cell": {"a": 3.791, "c": 12.539}, "sites": [["Zr", "2b", "1/3", "2/3", 0], ["Se", "2a", 0, 0, 0.1252], ["Se", "2b", "1/3", "2/3", 0.3752]], "relaxed_in": "r²SCAN+rVV10", "starting_structure": "a calculated one from the Open Quantum Materials Database"}, "values": {"electron_mass_mₑ": 0.62, "electron_masses_by_direction_mₑ": {"in the ab plane": 0.42, "along c": 34}, "electron_density_of_states_mass_mₑ": 4.5, "effective_density_of_conduction_states_at_300_K_per_cm3": 2.4e+20, "conduction_bottom_at": "M", "distance_to_the_next_conduction_band_eV": 0.0, "hole_mass_mₑ": 0.56, "hole_masses_by_direction_mₑ": {"in the ab plane": 0.74, "along c": 0.38}, "hole_density_of_states_mass_mₑ": 1.9, "effective_density_of_valence_states_at_300_K_per_cm3": 6.4e+19, "valence_top_at": "Γ", "distance_to_the_next_valence_band_eV": 0.0}, "ground_state": {"method": "r²SCAN+rVV10", "program": "dft", "energy_above_hull_meV_per_atom": 6, "magnetic_order": "none"}, "notes_on_the_results": {"notes": ["Two bands meet at the valence top.", "The remaining notes are on the crystal's structure and ground state.", "The crystal's relaxation began in space group Cmc2_1 with 6 atoms in the primitive cell, and ended within 0.03 Å of the higher symmetry of space group P6_3mc.", "The crystal lies 6 meV per atom above another structure of this formula, one from the Materials Project in space group P-3m1.", "At its size, the gap in r²SCAN+rVV10 is typically 20 to 40% too narrow, by our tests, and can be under half the real one."]}, "run_times": {"this_property": ["r²SCAN+rVV10 single point with band energies, 2 runs (6 atoms, 144 k-points): 18 s (bands at 90 k-points) and 21 s (bands at 78 k-points) on 4 vCPUs.", "r²SCAN+rVV10 single point with band energies, 4 runs (6 atoms, 144 k-points): from 10 s to 12 s (both of those: bands at 320 k-points) on 16 vCPUs (AMD EPYC), summing to 45 s.", "BoltzTraP2, band interpolation and Boltzmann transport (6 atoms, 7 bands, 670 irreducible k-points): 34 s on 4 vCPUs (Intel Xeon).", "Together these used 17 vCPU-minutes."]}}